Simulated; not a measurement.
{"formula": "SrZn2O3", "space_group": "Immm", "property": "point defect", "of": {"defect": "Li on Sr's site"}, "method": {"name": "r²SCAN supercell at one k-point, searched from several starting structures in PBEsol, corrected for its size, and set against HSE06's band edges", "program": "VASP 6.6.1, with our DFT code for the band edges and the permittivity, and pydefect 0.10.1 for the correction", "known_error": "Twenty-four acceptors' levels were 0.26 eV from measured ones on average, and mostly too deep, and localised holes were up to 0.8 eV too deep; formation energies were 0.5 eV off for Schottky and Frenkel pairs, nearly all in halides, and a like calculation of neutral oxygen vacancies was 0.8 eV off."}, "notes": ["Charges from +1 to −1 were calculated, in a supercell of 54 atoms whose images lie 9.6 Å apart. There, at one mean-value k-point, away from Γ, VASP relaxed ten defect structures with PBEsol, and then, with r²SCAN, the best at each charge that the defect held. A relaxation stops, often at its first step in the second functional, once it is predicted to gain under 4 meV more in the first or 8 meV in the second, and that gain is counted. One that runs out of steps may have up to 50 meV left. The size correction (after Kumagai and Oba) uses a static permittivity of 13 to 31 by axis.", "The remaining notes are on the crystal's structure and ground state.", "The gap of an oxide of Zn, Cd, In or tetravalent Sn in r²SCAN is often half the real one."], "caution": "Some of these results are doubtful; see the notes after them.", "structure": {"cell": {"a": 3.322, "b": 4.261, "c": 10.433}, "sites": [["Sr", "2a", 0, 0, 0], ["Zn", "4i", 0, 0, 0.3119], ["O", "2c", 0.5, 0.5, 0], ["O", "4j", 0.5, 0, 0.1986]], "relaxed_in": "r²SCAN", "starting_structure": "a calculated one from the Open Quantum Materials Database"}, "values": {"host_band_gap_eV": 2.98, "stable_charges": [0, -1], "further_charges_may_be_stable": true, "transition_levels": [{"charges": "0/-1", "above_valence_band_eV": 0.13, "below_conduction_band_eV": 2.85}], "formation_energy_with_fermi_level_at_valence_band_top_eV": {"+1": 2.17, "0": 1.98, "-1": 2.11}, "formation_energy_with_fermi_level_in_mid_gap_eV": 0.62, "growth_for_these_energies": {"favours_the_defect": "most", "chemical_potentials_from_elements_at_0_K_eV": {"Li": -2.47, "Sr": -4.92}, "in_equilibrium_with": ["the phases into which the crystal would decompose, in its place", "O₂ gas at 1000 K and 1 bar", "solid ZnO from the Materials Project", "solid SrZnO₂ from the Materials Project", "solid Li₁₀Zn₄O₉ from the Materials Project"]}, "unpaired_electrons": {"0": 1, "-1": 0}}, "ground_state": {"method": "r²SCAN", "program": "our DFT code", "energy_above_hull_meV_per_atom": 33, "magnetic_order": "none"}, "notes_on_the_results": {"notes": ["Aligned by the mean electrostatic potential, HSE06's valence-band top lies 0.88 eV below r²SCAN's, and its conduction-band bottom 0.24 eV above r²SCAN's, whose gap is 1.87 eV with the supercell's settings. Unless it is said below, a deep level stays put while those edges move, so its depth changes by that edge's shift.", "At the level (0/−1) the hole is localised on and around one Zn (one with 5 O neighbours), though it is at the point of spreading. Its energy is taken from the orbital that it empties, in the distorted cell with that orbital filled, since r²SCAN would spread it out, and moves with the valence-band top from r²SCAN to HSE06. In our tests holes that spread this far over their neighbours came out 0.2 to 0.3 eV too deep in a cell of the usual size. So this acceptor may really be shallow. It isn't known whether the defect can turn positive, since no starting structure put a second hole into the first one's distortion.", "At a charge of −1, it has 2 O at 1.95 Å, where Sr had 8 O at 2.66 to 2.70 Å (of which 6 O are now 2.86 to 3.75 Å away), and lies 1.0 Å off the site. At a charge of 0 the defect has the localised hole. 27% of its orbital is on one Zn, with 45% in all on four O nearby. The Zn's 5 bonds to O, of 1.98 to 2.12 Å, shorten by between 0.03 and 0.19 Å.", "At a charge of +1 it or the atoms near it can rearrange, but the best such structure that was found misses being stable by 0.19 eV where it comes nearest: it has 5 O at 2.01 to 2.64 Å, where Sr had 8 O at 2.66 to 2.70 Å (of which 3 O are now 3.01 to 3.71 Å away), and lies 0.8 Å off the site, and one O atom has moved 1.7 Å towards the defect's site, and two O have formed a bond of 1.54 Å.", "These energies put the crystal 33 meV per atom above its competing phases of other formulas, so it is taken as level with them, which narrows the chemical potentials' range or fixes them.", "These further numbers aren't settled. The distortion that traps the hole costs 1.17 eV, so that its light would peak at 1.68 eV.", "Whether the perfect crystal traps a hole as deeply isn't known.", "O₂ is taken as no richer than at 1000 K and 1 bar, and all else is at 0 K. With the Fermi level less than 0.87 eV below the conduction-band bottom its energy is below zero, so it would form until it had pushed the Fermi level back.", "Only the nearest neighbours are listed, so longer bonds may be left out. HSE06 often makes so wide a gap too narrow, by a few tenths of an eV or, in the widest, by over 2 eV, so levels may lie further from one edge or both than is given, and one just inside the true gap may be missed. The edges' error also passes into the formation energies of charged states, and of those with a shallow or localised carrier."]}, "run_times": {"this_property": ["Our DFT code, r²SCAN single point (6 atoms, 144 k-points): 5 s on 4 vCPUs (AMD EPYC).", "Our DFT code, HSE06 single point with band energies (6 atoms, 144 k-points, bands at 1 k-point): 15 s on 16 vCPUs (AMD EPYC).", "Our DFT code, r²SCAN single point with band energies (6 atoms, 243 k-points, bands at 4 k-points): 7 s on 4 vCPUs (AMD EPYC).", "Our DFT code, r²SCAN DFPT Γ-point phonons, permittivity and Born charges with their ground state (6 atoms, 200 k-points, further k-points of its own for the field's response): 13 s on 16 vCPUs (AMD EPYC).", "pydefect, finite-size charge corrections, 17 runs: 2 to 3 s each on 4 vCPUs, summing to 43 s.", "Its runs, timed or not, include those on the perfect crystal, and any on an element, but not those behind its hull of competing phases."]}}